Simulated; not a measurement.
{"defect": "Al in place of Hf", "place": "2.8 Å from the electrode's outer plane at interface 1", "stack": "monoclinic HfO₂(001) between Ti₃AlC(001) electrodes", "series": ["Al in place of the oxide's cation, in a stack of monoclinic HfO₂(001) between Ti₃AlC(001) electrodes, by its depth", "Impurities in place of the oxide's cation at interface 1, in a stack of monoclinic HfO₂(001) between Ti₃AlC(001) electrodes, by the element", "Al in place of the oxide's cation at the interface, for monoclinic HfO₂ between electrodes, by the electrode"], "model": "The clean cell has 276 atoms and an area of 132 Å², with sides of 11.5 and 11.6 Å. It repeats the electrode and the oxide with no vacuum, so it's a shorted capacitor with two interfaces, whose outer planes of metal are 18.8 Å apart. The electrode is 5 atomic planes of cubic antiperovskite Ti₃AlC(001), ending in its planes of Ti and Al, as a stand-in for TiAlC. It's strained by −1.7% and −3.0% in the plane, to fit the oxide, which has r²SCAN's lattice. The oxide has its exact formula, with no further oxygen for the electrode. From interface 1 to 2, its planes of 10 cations have 10, 20, 20, 20, 20, 20 and 10 O atoms before, between and after them. The learned potential PET-MAD annealed its faces from 2200 K, with springs that kept the electrode whole and the layers from mixing. r²SCAN took the lowest of 2 such stacks, tried 14 local disturbances on it (none of the last round lowered it by over 0.06 eV), and relaxed its atoms and period. It is one model, and a real interface has many structures.", "method": "Plane-wave PAW DFT, with waves that fade out about a cutoff of 510 eV and end at 561, a shifted 2×2×1 k-mesh and 0.2 eV of Gaussian smearing, extrapolated to none. The meta-GGA r²SCAN relaxed all the atoms. The screened hybrid HSE06, the meta-GGA LAK and the GGA PBEsol are single points on its structures. Each functional's last run had a search for lower electronic states, and a free spin unless a note says otherwise. A hybrid gives the oxide the widest gap of these, and is the least suited to the metal. The learned potential PET-MAD relaxed 15 starts at this site. r²SCAN relaxed 3 of the resulting forms. Before r²SCAN's lowest form was chosen, another learned potential relaxed 64 distortions of the best so far, and r²SCAN relaxed 3 of the new forms that it gave. The lattice is the clean stack's. Every formation energy includes r²SCAN's step to a 4×4×1 mesh, which is +0.00 eV. The oxide's band edges are its bulk's in the same functional, lined up by the potential at its inner atoms. The cell is neutral, so any charge on the defect comes from the electrodes, whose Fermi level sets it. Every value is for this cell's 7.5 × 10¹³ defects per cm², with no correction to a lone defect. Inside the oxide that density favours smaller charges, lowers a positive defect's levels and raises a negative one's. No value has vibrations or temperature.", "known_errors": "Against 10 measured barriers for electrons, in stacks with stoichiometric interfaces, HSE06 was 1.34 eV off on average (42% of their size), mostly too low. That failed our check, as it did no better between like cases than predicting no change. Against 8 measured barriers for electrons, in stacks with oxidised interfaces, HSE06 was 0.80 eV off on average (25% of their size), mostly too low. That failed our check, as it did no better between like cases than predicting no change. A defect's shift of the barrier had the measured sign in 9 of 9 cases in HSE06, as a median over sites, though 7 of those medians were under 0.1 eV. No formation energy or size of a shift was checked. Where this model's barriers differ from a real gate's, a defect inside the oxide can take another charge there, and its energy differs by about its charge times that. In r²SCAN, doubling the cell's area (at one k-point) lowered the formation energies of charged defects inside the oxide by 0.07 to 0.21 eV in HfO₂ (four cases, averaging 3.5% of their mean size) and by 0.4 to 0.5 eV in SiO₂ (three, 23%). It moved two in amorphous Al₂O₃ by −0.1 and +0.7 eV, the second of which had rebuilt the small cell's glass, and two at an interface by up to 0.06 eV. A harder search, from other random starts, agreed within 0.02 eV in 22 of 23 sampled cases, and lowered one O vacancy in a glass by 1.4 eV (23%). Both used only PET-MAD. Further starts from another learned potential lowered 5 of 50 cases by over 0.1 eV, by a median of 0.4 eV (19%) and up to 4.8, and the method says whether this case had those. No search annealed, so a lower form can still be missed, above all in a glass.", "notes": ["In PBEsol the oxide's inner atoms hold a little charge at the Fermi level, in the tails of the electrode's states or in states of their own.", "With a free spin HSE06 makes a false magnet of this electrode (0.12 μB on its average atom), so its values here have no spin.", "In LAK and r²SCAN the spins of far atoms differ from the clean stack's, which adds noise to that energy."], "conventions": "A formation energy exchanges atoms with fcc Al and hcp Hf. A solid element has its r²SCAN structure and no spin, and a hybrid's energy for a metal is a doubtful zero. Edges and peaks count from the Fermi level, and the near atoms' places from the defect, with z rising through the oxide from interface 1 to 2. The barrier runs from the Fermi level to the oxide's conduction edge. The bands' shift fades towards a far electrode because the two are shorted. The barrier's shift follows that of the bands back to the nearer interface, and a positive one raises the electrode's effective work function. A peak is one in the density of Kohn–Sham states on the oxide's atoms near the defect, between −5 and +2.8 eV, and isn't a charge transition level. An orbital of both spins that lay wholly on those atoms would count as two states.", "the_site_in_the_clean_stack_in_r²SCAN": [{"atom": "Hf114", "bonds_angstrom": ["O 2.03", "O 2.04", "O 2.05", "O 2.11", "O 2.24", "O 2.38"], "bader_charge": 2.55}], "formation_energy_eV": {"HSE06": 0.82, "LAK": 0.75, "r²SCAN": 0.85, "PBEsol": 0.97}, "electron_barrier_of_the_clean_interface_eV": {"HSE06": 0.85, "LAK": 0.69, "r²SCAN": 0.57, "PBEsol": 0.41}, "shift_of_that_barrier_eV": {"HSE06": 0.17, "LAK": 0.2, "r²SCAN": 0.18, "PBEsol": 0.14}, "agreement_of_the_functionals": {"formation_energy": "the same sign in all, with a spread of 0.22 eV, or 26% of its mean size", "shift_of_the_barrier": "the same sign in all, with a spread of 0.06 eV, or 35% of its mean size"}, "relaxed_structure": {"r²SCAN": {"bonds_angstrom": {"Al277": {"O104": 1.77, "O99": 1.78, "O120": 1.78, "O134": 1.82}}, "largest_move_of_a_host_atom_angstrom": {"within 5 Å": 0.44, "beyond": 0.27}, "near_atoms_angstrom": {"Al277": [0.0, 0.0, 0.0], "O104": [-0.51, 1.42, -0.91], "O99": [1.51, -0.37, -0.86], "O120": [-1.47, -0.89, 0.46], "O134": [0.04, 0.62, 1.71], "O123": [2.54, -0.33, 1.48], "Hf140": [-1.94, 0.15, 2.35], "O129": [0.65, -2.62, 1.47], "Ti86": [1.61, -0.98, -2.75], "O125": [-2.43, 2.05, 1.0], "Hf110": [-1.16, 3.15, -0.18], "Hf108": [3.34, 0.47, -0.15], "Al93": [-1.12, -0.98, -3.12], "Ti92": [-1.08, 1.76, -2.8], "Hf143": [1.72, 1.1, 2.82], "Hf111": [-3.19, -1.69, -0.06], "O119": [0.61, 3.64, 0.55]}}}, "other_minima_without_the_electronic_search": {"r²SCAN": [{"eV_higher": 0.42, "bonded_to": "three O and one Al", "spin_in_the_oxide_muB": 0.1}, {"eV_higher": 0.49, "bonded_to": "five O", "spin_in_the_oxide_muB": 0.1}, {"eV_higher": 0.61, "bonded_to": "three O, one Hf and one Ti", "spin_in_the_oxide_muB": 0.1}, {"eV_higher": 1.0, "bonded_to": "three O, one Hf and one Ti", "spin_in_the_oxide_muB": 0.2}, {"eV_higher": 1.04, "bonded_to": "four O", "spin_in_the_oxide_muB": 0.1}]}, "electrons": {"HSE06": {"oxide_edges_nearest_the_defect_in_the_clean_stack_eV": {"valence": -4.83, "conduction": 0.85}, "those_edges_as_the_layer_of_defects_shifts_them_eV": {"valence": -4.72, "conduction": 0.96}, "peaks_that_it_adds_in_that_gap": "none found", "bader_electrons_gained_by_the_electrode": -0.11, "bader_charges": {"Al277": 2.57, "O104": -1.53, "O99": -1.55, "O120": -1.49, "O134": -1.5}, "their_changes_from_the_clean_stack": {"O104": -0.13, "O99": -0.14, "O120": -0.13, "O134": -0.13}, "shift_of_the_oxide's_bands_eV_by_distance_from_that_interface": {"4 Å": 0.11, "7 Å": 0.11, "10 Å": 0.09, "12 Å": 0.05, "15 Å": 0.03}}, "LAK": {"oxide_edges_nearest_the_defect_in_the_clean_stack_eV": {"valence": -4.11, "conduction": 0.69}, "those_edges_as_the_layer_of_defects_shifts_them_eV": {"valence": -3.98, "conduction": 0.82}, "peaks_that_it_adds_in_that_gap": "none found", "bader_electrons_gained_by_the_electrode": -0.13, "bader_charges": {"Al277": 2.58, "O104": -1.52, "O99": -1.54, "O120": -1.49, "O134": -1.5}, "their_changes_from_the_clean_stack": {"O104": -0.14, "O99": -0.15, "O120": -0.13, "O134": -0.13}, "spin_on_the_near_atoms_muB": 0.63, "shift_of_the_oxide's_bands_eV_by_distance_from_that_interface": {"4 Å": 0.14, "7 Å": 0.12, "10 Å": 0.1, "12 Å": 0.06, "15 Å": 0.03}}, "r²SCAN": {"oxide_edges_nearest_the_defect_in_the_clean_stack_eV": {"valence": -4.01, "conduction": 0.57}, "those_edges_as_the_layer_of_defects_shifts_them_eV": {"valence": -3.89, "conduction": 0.69}, "peaks_that_it_adds_in_that_gap": "none found", "bader_electrons_gained_by_the_electrode": -0.11, "bader_charges": {"Al277": 2.58, "O104": -1.51, "O99": -1.53, "O120": -1.48, "O134": -1.48}, "their_changes_from_the_clean_stack": {"O104": -0.14, "O99": -0.16, "O120": -0.14, "O134": -0.14}, "spin_on_the_near_atoms_muB": 0.6, "shift_of_the_oxide's_bands_eV_by_distance_from_that_interface": {"4 Å": 0.12, "7 Å": 0.11, "10 Å": 0.09, "12 Å": 0.05, "15 Å": 0.02}}, "PBEsol": {"oxide_edges_nearest_the_defect_in_the_clean_stack_eV": {"valence": -3.56, "conduction": 0.41}, "those_edges_as_the_layer_of_defects_shifts_them_eV": {"valence": -3.47, "conduction": 0.5}, "peaks_that_it_adds_in_that_gap": "none found", "bader_electrons_gained_by_the_electrode": -0.09, "bader_charges": {"Al277": 2.52, "O104": -1.46, "O99": -1.49, "O120": -1.43, "O134": -1.43}, "their_changes_from_the_clean_stack": {"O104": -0.15, "O99": -0.16, "O120": -0.14, "O134": -0.15}, "spin_on_the_near_atoms_muB": 0.0, "shift_of_the_oxide's_bands_eV_by_distance_from_that_interface": {"4 Å": 0.09, "7 Å": 0.09, "10 Å": 0.07, "12 Å": 0.04, "15 Å": 0.02}}}, "run_times": ["search of the defect's forms with the learned potential PET-MAD (276 atoms): 215 s on 16 vCPUs (AMD EPYC).", "relaxation with r²SCAN (276 atoms): 187 s on 16 vCPUs (AMD EPYC).", "single point with r²SCAN, 2 runs (276 atoms): 1,720 to 3,830 s each on 32 vCPUs (AMD EPYC).", "relaxation with r²SCAN, 6 runs (276 atoms): 1,048 to 5,623 s each on 32 vCPUs (AMD EPYC, AMD EPYC 9755, Intel Xeon).", "relaxation with r²SCAN, 3 runs (276 atoms): 49 to 54 s each on one H100.", "relaxations with a learned potential, and not DFT (276 atoms): 11 s on one shared H100.", "single point with r²SCAN, 2 runs (276 atoms): 98 to 99 s each on one H100.", "single point with r²SCAN (276 atoms): 109 s on one H200.", "single point with HSE06, 2 runs (276 atoms): 100 to 821 s each on one H200.", "single point with HSE06 (276 atoms): 102 s on one H100.", "single point with LAK (276 atoms): 1,757 s on 32 vCPUs (AMD EPYC).", "single point with LAK (276 atoms): 98 s on one H100.", "single point with PBEsol (276 atoms): 1,761 s on 32 vCPUs (AMD EPYC).", "single point with PBEsol (276 atoms): 82 s on one H100."]}